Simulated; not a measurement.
{"formula": "LaRuSbO6", "space_group": "P312", "property": "dielectric response", "method": {"name": "r²SCAN finite displacements for the vibrations and the Born charges, by forces and Berry phases, and HSE06 perturbation theory for the electronic permittivity, at 0 K, in its magnetic order", "program": "dft", "known_error": "In our tests of this method on magnetic insulators in which HSE06 gave a value, most of them with a U, the electronic permittivity was typically 5% from the measured one (12 crystals, whose mean errors reached 10%), and the static one typically 7% (15, many measured at room temperature, whose mean errors reached 21%), but no tested crystal had a moment on a 4d or 5d metal."}, "notes": ["Perturbation theory here doesn't take r²SCAN with spin, so the electronic permittivity is HSE06's, on the same structure.", "The values leave out spin–orbit coupling.", "The remaining notes are on the crystal's structure and ground state.", "The magnetic orders were compared without spin–orbit coupling, which is strong on Ru, and can change which is lowest.", "r²SCAN can choose the wrong magnetic order, or give one to a crystal that really has none."], "caution": "Some of these results are doubtful; see the notes after them.", "structure": {"cell": {"a": 5.273, "c": 5.182}, "sites": [["La", "1a", 0, 0, 0], ["Ru", "1d", "1/3", "2/3", 0.5], ["Sb", "1f", "2/3", "1/3", 0.5], ["O", "6l", -0.0008, 0.3709, 0.2879]], "relaxed_in": "r²SCAN", "starting_structure": "a calculated one, made by putting other elements into a structure from the Materials Project or the Crystallography Open Database and relaxing it with the learned potential PET-OMat"}, "values": {"static_permittivity": null, "electronic_permittivity": null, "ionic_permittivity": null, "refractive_index": null, "principal_refractive_indices": null, "birefringence": null, "reflectance_below_the_gap": null, "electronic_polarisability_Å3_per_formula_unit": null, "static_permittivity_tensor": null, "electronic_permittivity_tensor": null, "born_charges_e": null, "infrared_active_frequencies_cm-1": null, "permittivity_that_each_adds": null, "other_optical_frequencies_cm-1": null, "highest_polar_longitudinal_frequency_cm-1": null}, "ground_state": {"method": "r²SCAN", "program": "dft", "energy_above_hull_meV_per_atom": 37, "magnetic_order": "antiferromagnetic"}, "notes_on_the_results": {"notes": ["The numbers that follow are only as calculated, and are too unsure to count as results. In r²SCAN the least direct gap is only 0.28 eV, under our limit of 0.3 eV, below which the response to a field may not be converged.", "Electronic permittivity ε∞, with the ions held: 4.62 in the plane of a and b and 3.75 along c, with a mean of 4.33. Well below the gap and above the vibrations, the mean gives a refractive index of 2.080, and the birefringence is 0.213, with the lower index for a field along c.", "Born charges in e, as means over directions: La +4.45 (principal values +3.89, +3.89 and +5.56), Ru +2.81, Sb +5.10 (principal values +2.69, +6.31 and +6.31), O −2.06 (principal values −2.87, −2.34 and −0.97).", "The static permittivity is too unsure to count as a result. A vibration at Γ is imaginary, at 281i cm⁻¹, so in r²SCAN the crystal would distort, unless zero-point motion or heat holds it. The ions' response holds only at a minimum. Moving the atoms along the vibration at 281i cm⁻¹ would lower the space group to C2, or further, depending on how its components are combined. From the electrons and the real vibrations alone, the static permittivity would be 16.0 in the plane of a and b and 13.1 along c, with a mean of 15.0. That leaves out a polar vibration that came out imaginary or at zero, so a real crystal's value may be far higher for a field along that vibration's dipole.", "Optical vibrations at Γ, without the longitudinal shift, in cm⁻¹: 281i* (×2), 125* (×2), 125*, 172*, 237* (×2), 242*, 316, 319* (×2), 328* (×2), 500* (×2), 509* (×2), 531*, 559*, 595, 625* (×2), 673. Those marked * are infrared-active. The lowest optical vibration's kinetic energy is 76% O, 10% Ru and 10% Sb, and the highest one's 100% O. With the field that a long polar wave brings, the highest frequency in any direction is 706 cm⁻¹, and that vibration's kinetic energy is 79% O and 12% Ru.", "For comparison, the crystal was relaxed again and calculated wholly in PBEsol, with a U of 3.5 eV on Ru. Its volume there is 1.1% smaller. Its gap on the k-mesh is then 1.20 eV. That gives a mean electronic permittivity of 5.10 and no firm static one, with the lowest vibration at 400i cm⁻¹. That relaxation, and any run in PBEsol with phonons or Berry phases, count in this record's times, but not in its values.", "The remaining notes are on the crystal's structure and ground state.", "Without a U, the gap in r²SCAN of a compound with moments on an open d shell can be several times too narrow."]}, "run_times": {"this_property": ["r²SCAN finite-difference Γ-point phonons with their ground state (18 atoms, 196 k-points, spin-polarised): 8.0 min on 16 vCPUs (AMD EPYC).", "r²SCAN single point with Berry-phase polarisation, 10 runs (18 atoms, 196 k-points, spin-polarised): 11 to 69 s each on 16 vCPUs (AMD EPYC), summing to 9.8 min.", "HSE06 single point (18 atoms, 48 k-points, spin-polarised): 46 s on 16 vCPUs (AMD EPYC).", "HSE06 DFPT permittivity and Born charges with their ground state (18 atoms, 48 k-points, further k-points of its own for the field's response, spin-polarised): 5.3 min on 32 vCPUs (AMD EPYC).", "PBEsol+U single point, 5 runs (18 atoms, spin-polarised): from 10 s (32 k-points, light settings) to 33 s (196 k-points) on 4 vCPUs (AMD EPYC), summing to 77 s.", "PBEsol+U search for the lowest filling of the orbitals, 2 runs (18 atoms, 12 k-points, spin-polarised, light settings): 7 to 47 s each on 4 vCPUs (AMD EPYC).", "PBEsol+U relaxation (18 atoms, 48 k-points, spin-polarised, 5 steps): 25 s on 4 vCPUs (AMD EPYC).", "PBEsol+U single point with band energies, 3 runs (18 atoms, 196 k-points, spin-polarised): from 15 s (bands at 37 k-points) to 24 s (bands at 63 k-points) on 16 vCPUs (AMD EPYC), summing to 55 s.", "PBEsol+U DFPT Γ-point phonons, permittivity and Born charges with their ground state (18 atoms, 108 k-points, 144-point k-mesh for the field's response in a reduced basis, spin-polarised): 23 min on 16 vCPUs (AMD EPYC).", "Together these used 14 vCPU-hours."]}}